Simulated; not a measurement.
{"formula": "AlCrO3", "space_group": "R-3", "property": "altermagnetism and spin splitting", "method": {"name": "r²SCAN+U (U = 1 eV on Cr)", "program": "dft", "known_error": "Its classing of a given order agreed with a second analysis for all 137 antiferromagnets in our tests, so it is as sure as the calculated order and structure."}, "notes": ["In the calculated order, spins are opposed in all of the Cr–Cr pairs at 2.83 Å and in none at 4.08 Å. The real crystal's pattern can be another.", "The remaining notes are on the crystal's structure and ground state.", "In our tests on oxides, the gap in r²SCAN with a U missed measured ones by 0.5 eV on average, and was about as often too wide as too narrow.", "r²SCAN+U can choose the wrong magnetic order, or give one to a crystal that really has none."], "values": {"is_altermagnet": false, "largest_spin_moment_within_a_sphere_μB": 2.41}, "structure": {"cell": {"a": 4.856, "c": 13.397}, "sites": [["Cr", "6c", 0, 0, 0.1521], ["Al", "6c", 0, 0, 0.351], ["O", "18f", 0.0102, 0.3104, 0.2533]], "relaxed_in": "r²SCAN+U (U = 1 eV on Cr)", "starting_structure": "a guess, made by putting other elements into a known structure and scaling its cell"}, "ground_state": {"method": "r²SCAN+U", "program": "dft", "energy_above_hull_meV_per_atom": 12, "magnetic_order": "antiferromagnetic"}, "notes_on_the_results": {"notes": ["It isn't an altermagnet, since a translation takes one spin's atoms to the other's, which makes the two spins' bands the same at every k-point. None of the orders that were searched is one."]}}